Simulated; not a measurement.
{"formula": "Ba2InSi", "space_group": "Amm2", "property": "orbital make-up of the electronic states", "method": {"name": "r²SCAN, with Löwdin's projections of the states", "program": "our DFT code", "known_error": "In our tests on 61 crystals, our DFT code and VASP agreed within 0.05 eV on a centre and 1 point on a share nine times in ten, but another choice of orbitals often changes a share by 10 to 60% of itself, and typically moves a centre by 0.1 eV, or by 0.3 for an early metal's d and 0.7 for a metal's p."}, "notes": ["Our DFT code projects the states on free atoms' orbitals, made orthogonal by Löwdin's method, and our own script averages over energy, so counts and shares are approximate.", "A shell's centre is the mean energy of the middle 80% of its filled states, over all its element's atoms, and its marks are the means around their 10% and 90% points. Its count includes its share of the bonds, so a formally empty shell has one too.", "Energies are from the Fermi level, and states are counted down to −17 eV. A shell may have gaps between its marks, so its centre is a mean and needn't be a level. Weight in a distant band can pull a mark far out, and the centre too.", "Densities of states are of both spins, and are converged to about 5%, except beside narrow peaks and in dips. Those at the Fermi level are averaged over about 0.1 eV, so beside a steep edge they take in its tail.", "The rest of the states lies in shells that aren't named, such as most elements' outer s, or in no orbital, as between the atoms. Most metals' empty p shells aren't projected on, so their neighbours' counts and shares take in part of that weight.", "The empty d shell of Ba is projected on for the shares, and not for the counts.", "The d shell of Ba is wide enough to take in part of the neighbours' states, so its weight at the Fermi level can be too high.", "These states are calculated without spin–orbit coupling, which would split Ba 5p and In 5p."], "caution": "The crystal's structure or ground state is in some doubt; see the notes after the results.", "values": {"filled_shells": {"Ba 5p": {"electrons_per_atom": 6.0, "centre_eV": -14.06, "lower_mark_eV": -14.4, "upper_mark_eV": -13.9}, "In 5s": {"electrons_per_atom": 1.5, "centre_eV": -5.24, "lower_mark_eV": -7.7, "upper_mark_eV": -2.8}, "In 5p": {"electrons_per_atom": 2.7, "centre_eV": -1.75, "lower_mark_eV": -7.7, "upper_mark_eV": -0.4}, "Si 3p": {"electrons_per_atom": 3.7, "centre_eV": -1.47, "lower_mark_eV": -4.3, "upper_mark_eV": -0.6}}, "states_at_the_fermi_level_per_eV_per_atom": 0.48, "mean_states_per_eV_per_atom_in_ranges_from_the_fermi_level": {"−1.5 to 0 eV": 0.79, "−0.3 to 0 eV": 0.36, "0 to 0.3 eV": 0.57, "0 to 1.5 eV": 0.7}, "shares_at_the_fermi_level_percent": {"Ba 5d": 49, "In 5p": 34, "Si 3p": 9, "In 5s": 1, "the rest": 7}, "states_at_the_fermi_level_per_eV_per_atom_of_its_element": {"Ba 5d": 0.47, "In 5s": 0.015, "In 5p": 0.65, "Si 3p": 0.18}}, "structure": {"cell": {"a": 4.524, "b": 5.124, "c": 12.709}, "sites": [["Ba", "2a", 0, 0, 0], ["Ba", "2b", 0.5, 0, 0.2793], ["In", "2a", 0, 0, 0.6983], ["Si", "2b", 0.5, 0, 0.5714]], "relaxed_in": "r²SCAN", "starting_structure": "a calculated one from the Alexandria database"}, "ground_state": {"method": "r²SCAN", "program": "our DFT code", "energy_above_hull_meV_per_atom": 43, "magnetic_order": "ferromagnetic", "kind_of_order_is_decided_in_this_method": false}, "notes_on_the_results": {"notes": ["Within 1.5 eV of the Fermi level the density of states, per eV and atom and averaged over about 0.1 eV, is highest (1.28) at −0.65 eV. It stays above half of that from −2.03 to −0.43 eV, which reaches beyond those 1.5 eV. Within 1.5 eV of the Fermi level it is lowest (0.35) at −0.20 eV.", "The remaining notes are on the crystal's structure and ground state.", "The magnetic order is undecided, since no order with opposed spins was tried. DFT often gives a metal weak moments that the real one lacks, so this one's may not be real."]}, "run_times": {"this_property": ["Our DFT code, r²SCAN single point with density of states, 2 runs (4 atoms, 8×8×8 k-mesh, 2,940-point k-mesh for the density of states, spin-polarised): 58 to 79 s each on 16 vCPUs (AMD EPYC).", "Of these, the runs added for the analysis of the shells (methods run: r²SCAN) used 15 vCPU-minutes.", "Of these, the runs added for the analysis of the Fermi level (methods run: r²SCAN) used 21 vCPU-minutes.", "A calculation may also rest on runs that weren't added for it."]}}